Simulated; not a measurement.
{"formula": "ZnGeN2", "space_group": "I-42d", "property": "Seebeck coefficient against doping and temperature", "of": {"carriers": "electrons"}, "method": {"name": "Boltzmann equation at a constant relaxation time, on r²SCAN's bands with spin–orbit coupling", "program": "The DFT code and BoltzTraP2 26.3.1", "known_error": "In our only tests with gaps over 1 eV in r²SCAN, on three oxides and TiCoSb, whose gaps reach 2.2 eV, it fell short of all 14 measured coefficients, typically by a third."}, "notes": ["BoltzTraP2 interpolated the bands from 180 k-points that symmetry leaves distinct, and misses further points near the edges by about 1 meV.", "Each mass is that of one parabolic band with as many electrons and the same conductivity or Seebeck coefficient.", "The values without an axis are for grains of all orientations side by side.", "While one sign of carrier conducts, the coefficient depends on how the relaxation time changes with energy, and not on its length. The second set of values has scattering in proportion to the density of states, which in doped crystals missed measurements by more, nearly always falling short, and sometimes had the wrong sign.", "The highest power factor is sought among the dopings of 10¹⁷ to 10²¹ per cm³ that give the coefficient the carriers' own sign, and leave the Fermi level within 0.5 eV of the gap.", "Doping only moves the Fermi level in the static crystal's bands, which is crude at 10²¹ per cm³. Phonon drag and polarons are left out, and whether the crystal can be so doped or so heated isn't calculated.", "The remaining notes are on the crystal's structure and ground state.", "The gap in r²SCAN is typically 20 to 30% too narrow, by our tests."], "caution": "Some of these results are doubtful; see the notes after them.", "values": {"net_doping_per_cm3": [1e+18, 1e+19, 1e+20, 1e+21], "seebeck_coefficient_microvolt_per_K": {"300 K": [-282, -113, -30, null], "600 K": [-373, -186, -59, null], "900 K": [-428, -237, -87, null]}, "seebeck_coefficient_with_scattering_by_density_of_states_microvolt_per_K": {"300 K": [-232, -76, -12, null], "600 K": [-319, -138, -27, null], "900 K": [-371, -182, -43, null]}, "seebeck_coefficient_by_axis_microvolt_per_K": {"a": {"300 K": [-282, -113, -30, null], "600 K": [-373, -186, -59, null], "900 K": [-428, -237, -87, null]}, "c": {"300 K": [-282, -113, -30, null], "600 K": [-372, -186, -59, null], "900 K": [-428, -236, -87, null]}}, "conductivity_over_relaxation_time_1e18_per_ohm_m_s": {"300 K": [0.14, 1.4, 11, null], "600 K": [0.13, 1.3, 11, null], "900 K": [0.13, 1.2, 11, null]}, "conductivity_over_relaxation_time_by_axis_1e18_per_ohm_m_s": {"a": {"300 K": [0.14, 1.3, 11, null], "600 K": [0.13, 1.3, 11, null], "900 K": [0.12, 1.2, 10, null]}, "c": {"300 K": [0.15, 1.4, 11, null], "600 K": [0.14, 1.4, 11, null], "900 K": [0.13, 1.3, 11, null]}}, "fermi_level_above_the_conduction_band_bottom_eV": {"300 K": [-0.01, 0.08, 0.35, null], "600 K": [-0.09, 0.05, 0.35, null], "900 K": [-0.19, 0.01, 0.33, null]}, "conductivity_mass_in_electron_masses": {"300 K": [0.2, 0.21, 0.26, null], "600 K": [0.21, 0.22, 0.26, null], "900 K": [0.22, 0.23, 0.27, null]}, "seebeck_mass_in_electron_masses": {"300 K": [0.19, 0.19, 0.21, null], "600 K": [0.2, 0.2, 0.22, null], "900 K": [0.2, 0.2, 0.22, null]}, "highest_power_factor_over_relaxation_time_1e10_W_per_m_K2_s": {"300 K": 1.8, "600 K": 4.8, "900 K": 8.7}, "doping_at_that_power_factor_per_cm3": {"300 K": 7e+18, "600 K": 2e+19, "900 K": 4e+19}, "seebeck_coefficient_at_that_power_factor_microvolt_per_K": {"300 K": -132, "600 K": -136, "900 K": -135}, "gap_of_these_bands_eV": 2.04}, "structure": {"cell": {"a": 4.552, "c": 8.742}, "sites": [["Zn", "4a", 0, 0, 0], ["Ge", "4b", 0, 0, 0.5], ["N", "8d", 0.2823, 0.25, 0.125]], "relaxed_in": "r²SCAN", "starting_structure": "a calculated one from the Alexandria database"}, "ground_state": {"method": "r²SCAN", "program": "dft", "energy_above_hull_meV_per_atom": 6, "magnetic_order": "none"}, "notes_on_the_results": {"notes": ["The bands have a gap of 2.04 eV, against a gap of 2.04 eV without spin–orbit coupling.", "Within 0.3 eV of their bottom, the conduction bands have minima at Γ (one valley).", "A null Seebeck coefficient at one doping is where the Fermi level would lie over 0.5 eV beyond the gap, which wasn't calculated.", "The remaining notes are on the crystal's structure and ground state.", "The crystal lies 6 meV per atom above another structure of this formula, a measured one (COD 1528213) in space group Pna2_1."]}, "run_times": {"this_property": ["r²SCAN+SOC single point with band energies, 3 runs (8 atoms, 5×5×5 k-mesh): from 9 s (bands at 50 k-points) to 9 s (bands at 65 k-points) on 16 vCPUs (AMD EPYC), summing to 27 s.", "r²SCAN+SOC single point with band energies (8 atoms, 5×5×5 k-mesh, bands at 3 k-points): 8 s on 4 vCPUs (AMD EPYC).", "BoltzTraP2, band interpolation and Boltzmann transport (8 atoms, 10 bands, 180 irreducible k-points): 17 s on 4 vCPUs (Intel Xeon).", "BoltzTraP2, band interpolation and search for valleys (8 atoms, 10 bands, 180 irreducible k-points): 20 s on 4 vCPUs (Intel Xeon).", "Together these used 10 vCPU-minutes."]}}